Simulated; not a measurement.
{"material": "amorphous Si₀.₈Hf₀.₂O₂ on monolayer WSe₂", "family": "amorphous insulators on monolayer channels", "design": {"channel": "WSe2", "host": "Si", "guest": "Hf", "share": 0.2, "nitrogen": 0}, "what": "one periodic stack of amorphous Si₀.₈Hf₀.₂O₂ and monolayer WSe₂, with two interfaces", "formula": "Hf9W12H8O94Se24Si36", "method": "A stack is periodic, with one perfect trigonal prismatic sheet of 12 formula units between the two faces of a film of the insulator. The film was melted and quenched alone by the learned potential PET-MAD, with every mass set to 25 u, and four hydrogens on each face, which extra anions balance (two H₂O in an oxide). Restraints kept it within 21 Å, the anions apart, and each hydrogen on an anion near its face. That potential, with D3's dispersion, laid the sheet on the film and set the stack's height. Then r²SCAN+rVV10 relaxed its atoms for up to about eight steps at Γ, and r²SCAN at one other k-point lined up the sheet and the film's middle by the potentials at their atoms. The insulator's edges are medians over 6 cells of the glass alone, which PET-MAD quenched and r²SCAN relaxed. They are from PBE0 with 1/ε∞ of exact exchange, in one snapshot of PET-MAD's zero-point and 300 K vibrations. The sheet is cut from the 2H crystal, as r²SCAN+rVV10 relaxes that. Its edges are the free sheet's in HSE06, each moved as spin–orbit coupling moves r²SCAN's. The code is our DFT code, but for the crystal, the spin–orbit shifts and the glass's ε∞, which are VASP's.", "check_against_measurements": {"summary": "This method failed its check, against 20 barriers for holes by photoemission on MoS₂ and WS₂ of one or more layers. A change of insulator was 1.31 eV off (root mean square), where 0.5 was allowed and predicting no change gives 1.28. The values were 1.0 eV off, and the worst, one each of TiO₂ and ZnO, 2.5 eV. Three changes of channel on silica were 0.95 eV off, against 0.57. Six conduction edges by internal photoemission were from 0.4 eV too low to 1.4 eV too high. These figures are from before hydrogen was tethered to the anions in the melt. The channel's gap, which the barrier for electrons subtracts, is unchecked, as are the density, the permittivity and the bonds.", "properties": {}}, "caveats": ["The barriers rest on the dipoles of the film's faces, which the potential and the assumed amount of hydrogen set, and the standard errors leave that out. The potential feels no long-range field, and nothing keeps a film unpolarised. So a stack's barriers are for the film's middle, between faces whose own can differ by 2 eV. An insulator that is grown on a sheet may meet it quite differently, and its screening of the sheet's gap isn't included.", "A stack has a gap if r²SCAN gives it over 0.3 eV at its one k-point. The others are averaged in, and the mean is unsound if they are the majority.", "By our own rule, a cell is partly crystallised if its cations' strongest Bragg peak is over half a perfect crystal's. Glassy ones have 0.15 to 0.4 of it, and some lie between.", "The hybrid's gaps of these glasses can miss those of real films by about 2 eV either way. Silica's is 9.9 eV against a measured 8.9 (Afanas'ev and Stesmans, 2000).", "The quick quench leaves defects in some films, such as molecules of water, or silicon with under four anions."], "against_photoemission": "This very pair wasn't compared. In the check's SiO₂ on multilayer WSe₂, the insulator's conduction edge over the channel's valence edge is 0.41 eV below one group's measured value. This design may miss by another amount.", "this_stack": {"electron_barrier_ev": 2.04, "hole_barrier_ev": 5.154, "r2scan_gap_at_one_k_point_ev": 2.301}, "mean_of_all_stacks": {"electron_barrier_ev": 2.256, "hole_barrier_ev": 4.937, "percent_with_a_gap": 93.75}, "partly_crystallised": false, "strongest_bragg_peak_of_the_cations": 0.184, "closest_pair_across_without_hydrogen": {"atoms": "Se–O", "angstrom": 3.06}, "hydrogens_on_no_anion": 0, "oxygens_with_two_or_more_hydrogens": 1, "silicons_with_under_four_anions": 1, "quench_ps": 14.1, "structure_from_learned_potential": {"lattice_angstrom": [[11.424, 0.0, 0.0], [-5.712, 9.894, 0.0], [0.0, 0.0, 29.026]], "sites_fractional": [["W", 0.1588, 0.666, 0.0541], ["Se", 0.8265, 0.334, 0.9974], ["Se", 0.8266, 0.3334, 0.112], ["W", 0.3255, 0.0002, 0.0545], ["Se", 0.9918, 0.6662, 0.9973], ["Se", 0.9934, 0.6674, 0.1117], ["W", 0.1591, 0.1667, 0.0547], ["Se", 0.8252, 0.8322, 0.9972], ["Se", 0.8268, 0.8346, 0.1119], ["W", 0.3256, 0.4999, 0.055], ["Se", 0.9939, 0.1674, 0.9967], ["Se", 0.9924, 0.1667, 0.1119], ["W", 0.4932, 0.8337, 0.0544], ["Se", 0.1602, 0.4996, 0.9971], ["Se", 0.1588, 0.5005, 0.112], ["W", 0.4915, 0.3324, 0.0557], ["Se", 0.1593, 0.0005, 0.9971], ["Se", 0.159, 0.9998, 0.112], ["W", 0.659, 0.667, 0.0553], ["Se", 0.3266, 0.3334, 0.9978], ["Se", 0.3249, 0.3331, 0.1126], ["W", 0.8274, 0.0008, 0.0539], ["Se", 0.4928, 0.6663, 0.9977], ["Se", 0.4924, 0.6679, 0.1122], ["W", 0.6601, 0.1672, 0.0544], ["Se", 0.3265, 0.8337, 0.9971], ["Se", 0.325, 0.8327, 0.111], ["W", 0.8262, 0.5, 0.0552], ["Se", 0.4926, 0.1676, 0.9976], ["Se", 0.4929, 0.1652, 0.1121], ["W", 0.9927, 0.8338, 0.0544], ["Se", 0.6574, 0.499, 0.9991], ["Se", 0.6597, 0.5003, 0.1127], ["W", 0.9934, 0.3335, 0.0545], ["Se", 0.6598, 0.0004, 0.9968], ["Se", 0.6615, 0.001, 0.1107], ["Si", 0.5053, 0.1912, 0.4501], ["Si", 0.7813, 0.6278, 0.7768], ["Si", 0.9504, 0.0489, 0.8158], ["O", 0.7509, 0.115, 0.4075], ["O", 0.6637, 0.0242, 0.2657], ["O", 0.0015, 0.5908, 0.6041], ["O", 0.0198, 0.7013, 0.6867], ["O", 0.9974, 0.7372, 0.3548], ["O", 0.384, 0.6078, 0.6967], ["Si", 0.37, 0.2496, 0.3719], ["Si", 0.6202, 0.0082, 0.4359], ["O", 0.9561, 0.5204, 0.4945], ["O", 0.1604, 0.4517, 0.4865], ["O", 0.9148, 0.5704, 0.2191], ["Si", 0.7752, 0.1613, 0.7076], ["Si", 0.566, 0.9618, 0.5363], ["O", 0.0858, 0.3038, 0.638], ["O", 0.9818, 0.9774, 0.5474], ["O", 0.6347, 0.8059, 0.3355], ["O", 0.7583, 0.704, 0.3566], ["O", 0.2257, 0.1687, 0.3965], ["O", 0.5046, 0.8377, 0.649], ["O", 0.4186, 0.4847, 0.8429], ["O", 0.5079, 0.0534, 0.4349], ["Si", 0.5566, 0.6117, 0.847], ["Si", 0.5265, 0.741, 0.6838], ["O", 0.6688, 0.2532, 0.3358], ["O", 0.653, 0.9953, 0.4899], ["Si", 0.5656, 0.9928, 0.6318], ["O", 0.903, 0.0623, 0.8667], ["Hf", 0.7683, 0.5023, 0.4744], ["O", 0.019, 0.823, 0.6066], ["O", 0.0076, 0.2236, 0.3913], ["O", 0.7979, 0.8376, 0.609], ["Si", 0.7969, 0.3945, 0.3513], ["O", 0.2311, 0.6898, 0.7407], ["O", 0.7237, 0.7085, 0.7499], ["O", 0.8193, 0.9514, 0.7839], ["Si", 0.3334, 0.0104, 0.3095], ["Si", 0.2435, 0.5595, 0.7205], ["O", 0.1679, 0.5706, 0.2439], ["O", 0.6897, 0.7611, 0.5054], ["O", 0.0113, 0.9724, 0.3407], ["Si", 0.3553, 0.9919, 0.5775], ["O", 0.7862, 0.514, 0.9028], ["O", 0.1164, 0.5303, 0.6826], ["O", 0.8162, 0.3203, 0.7106], ["Si", 0.0816, 0.6286, 0.7171], ["Si", 0.4118, 0.5199, 0.3916], ["O", 0.2585, 0.8235, 0.5788], ["O", 0.444, 0.0252, 0.6246], ["O", 0.7003, 0.5841, 0.8278], ["O", 0.0214, 0.0458, 0.6389], ["O", 0.3297, 0.4328, 0.4353], ["Si", 0.7914, 0.4848, 0.2543], ["O", 0.3618, 0.157, 0.3278], ["O", 0.938, 0.7242, 0.7906], ["O", 0.6538, 0.3009, 0.4703], ["Hf", 0.7262, 0.724, 0.285], ["Hf", 0.0579, 0.7117, 0.5343], ["Si", 0.3077, 0.7187, 0.5543], ["O", 0.1776, 0.9102, 0.2959], ["O", 0.9835, 0.5322, 0.757], ["O", 0.0337, 0.194, 0.7902], ["Hf", 0.8854, 0.8404, 0.4885], ["O", 0.7023, 0.3283, 0.2368], ["O", 0.6848, 0.0924, 0.8542], ["O", 0.9029, 0.3702, 0.3798], ["O", 0.4408, 0.7799, 0.2778], ["O", 0.6096, 0.6756, 0.6631], ["O", 0.9182, 0.8025, 0.275], ["O", 0.5951, 0.8299, 0.7303], ["O", 0.9119, 0.288, 0.466], ["Si", 0.0287, 0.8572, 0.316], ["O", 0.7771, 0.4956, 0.3879], ["O", 0.2635, 0.5934, 0.5894], ["Hf", 0.0288, 0.0679, 0.3985], ["O", 0.915, 0.7711, 0.8766], ["O", 0.0327, 0.0295, 0.4642], ["O", 0.0982, 0.8707, 0.4999], ["O", 0.6593, 0.8004, 0.2378], ["O", 0.1468, 0.2026, 0.7103], ["Si", 0.9545, 0.6797, 0.6345], ["Si", 0.8569, 0.6623, 0.3829], ["O", 0.8664, 0.6919, 0.4376], ["O", 0.4105, 0.4051, 0.3568], ["Si", 0.5785, 0.6092, 0.5221], ["O", 0.267, 0.0618, 0.5708], ["O", 0.7112, 0.1024, 0.7588], ["O", 0.2392, 0.2832, 0.5127], ["O", 0.7441, 0.4906, 0.7501], ["Si", 0.5695, 0.8722, 0.2444], ["O", 0.6513, 0.0164, 0.5844], ["Si", 0.6757, 0.785, 0.3896], ["O", 0.3839, 0.9305, 0.3433], ["Hf", 0.0849, 0.4591, 0.6099], ["O", 0.369, 0.1438, 0.4791], ["O", 0.6929, 0.5482, 0.2616], ["O", 0.3505, 0.6057, 0.3659], ["O", 0.303, 0.2892, 0.7844], ["O", 0.5051, 0.884, 0.1954], ["O", 0.6587, 0.0947, 0.6708], ["O", 0.8577, 0.4828, 0.3047], ["O", 0.4675, 0.7999, 0.5442], ["O", 0.4262, 0.0537, 0.263], ["O", 0.9869, 0.369, 0.5543], ["O", 0.563, 0.6353, 0.4092], ["Si", 0.288, 0.4273, 0.4889], ["O", 0.6075, 0.5022, 0.495], ["Si", 0.895, 0.2512, 0.4121], ["Si", 0.771, 0.6352, 0.8814], ["O", 0.8621, 0.6651, 0.5236], ["O", 0.5687, 0.8655, 0.4072], ["Si", 0.7239, 0.1673, 0.8086], ["O", 0.8123, 0.8876, 0.4183], ["O", 0.4915, 0.2652, 0.4041], ["O", 0.2075, 0.6816, 0.5115], ["O", 0.4172, 0.5543, 0.5143], ["O", 0.1571, 0.8353, 0.8444], ["O", 0.7931, 0.6166, 0.6372], ["O", 0.6439, 0.6535, 0.8964], ["Si", 0.0393, 0.1722, 0.6692], ["Si", 0.9585, 0.9298, 0.5999], ["O", 0.6006, 0.5987, 0.5776], ["O", 0.0444, 0.9794, 0.8193], ["Si", 0.0182, 0.8318, 0.8325], ["Hf", 0.6184, 0.1664, 0.275], ["Si", 0.6826, 0.8154, 0.7711], ["O", 0.4645, 0.0234, 0.5358], ["O", 0.8967, 0.1369, 0.6948], ["Si", 0.8296, 0.4135, 0.754], ["Si", 0.698, 0.6789, 0.6196], ["O", 0.5946, 0.747, 0.8174], ["Hf", 0.1985, 0.0926, 0.5098], ["Si", 0.0088, 0.4093, 0.5003], ["O", 0.7858, 0.3271, 0.802], ["Si", 0.1735, 0.278, 0.76], ["O", 0.1914, 0.4293, 0.752], ["Hf", 0.4468, 0.7957, 0.3455], ["H", 0.1518, 0.5037, 0.267], ["H", 0.2584, 0.6436, 0.2508], ["H", 0.0017, 0.5792, 0.2268], ["H", 0.4321, 0.9023, 0.1994], ["H", 0.8192, 0.0662, 0.8689], ["H", 0.2394, 0.9138, 0.8347], ["H", 0.3498, 0.3638, 0.8079], ["H", 0.8598, 0.5394, 0.9243]]}, "structure_after_r2scan": {"lattice_angstrom": [[11.424, 0.0, 0.0], [-5.712, 9.894, 0.0], [0.0, 0.0, 29.026]], "sites_fractional": [["W", 0.1925, 0.7336, 0.0525], ["Se", 0.8602, 0.4012, 0.9957], ["Se", 0.86, 0.3999, 0.1104], ["W", 0.3598, 0.0683, 0.0522], ["Se", 0.026, 0.7337, 0.9951], ["Se", 0.0275, 0.735, 0.1107], ["W", 0.1934, 0.2345, 0.0524], ["Se", 0.8598, 0.9009, 0.9951], ["Se", 0.8607, 0.9018, 0.1105], ["W", 0.3606, 0.5678, 0.0525], ["Se", 0.0267, 0.2343, 0.9949], ["Se", 0.027, 0.2344, 0.1101], ["W", 0.5272, 0.9009, 0.0526], ["Se", 0.1938, 0.5675, 0.995], ["Se", 0.1938, 0.5678, 0.1102], ["W", 0.5266, 0.4007, 0.0529], ["Se", 0.1925, 0.0673, 0.9948], ["Se", 0.1934, 0.0678, 0.11], ["W", 0.6936, 0.7354, 0.0532], ["Se", 0.3608, 0.4012, 0.995], ["Se", 0.3599, 0.4009, 0.1102], ["W", 0.8602, 0.068, 0.0526], ["Se", 0.5274, 0.7347, 0.9951], ["Se", 0.5268, 0.7343, 0.1103], ["W", 0.6928, 0.2336, 0.0526], ["Se", 0.3598, 0.9006, 0.995], ["Se", 0.3594, 0.9015, 0.1092], ["W", 0.861, 0.5682, 0.0535], ["Se", 0.5267, 0.2348, 0.995], ["Se", 0.5263, 0.2335, 0.1102], ["W", 0.0265, 0.9006, 0.0527], ["Se", 0.6947, 0.5697, 0.9966], ["Se", 0.6934, 0.5678, 0.1108], ["W", 0.0274, 0.401, 0.0527], ["Se", 0.6935, 0.0674, 0.9949], ["Se", 0.6935, 0.0676, 0.1101], ["Si", 0.5027, 0.1766, 0.4503], ["Si", 0.7577, 0.5985, 0.7791], ["Si", 0.945, 0.0215, 0.8176], ["O", 0.7475, 0.0998, 0.4083], ["O", 0.6669, 0.0163, 0.2644], ["O", 0.9952, 0.5745, 0.6045], ["O", 0.0173, 0.6882, 0.6867], ["O", 0.9937, 0.7194, 0.3533], ["O", 0.3781, 0.5915, 0.7006], ["Si", 0.3694, 0.2361, 0.3716], ["Si", 0.6166, 0.9932, 0.4367], ["O", 0.9531, 0.506, 0.4939], ["O", 0.158, 0.4374, 0.4864], ["O", 0.8981, 0.5601, 0.2179], ["Si", 0.7666, 0.1407, 0.7091], ["Si", 0.5609, 0.946, 0.5373], ["O", 0.0791, 0.2877, 0.6383], ["O", 0.9741, 0.96, 0.5469], ["O", 0.6331, 0.796, 0.3362], ["O", 0.7565, 0.6928, 0.3568], ["O", 0.225, 0.1565, 0.3965], ["O", 0.4903, 0.8154, 0.6487], ["O", 0.389, 0.4814, 0.8352], ["O", 0.5044, 0.0385, 0.4356], ["Si", 0.5319, 0.5983, 0.8438], ["Si", 0.5179, 0.7219, 0.6836], ["O", 0.664, 0.2369, 0.3357], ["O", 0.6491, 0.9811, 0.491], ["Si", 0.556, 0.9726, 0.633], ["O", 0.8907, 0.0352, 0.867], ["Hf", 0.7657, 0.4871, 0.4727], ["O", 0.0116, 0.8062, 0.6061], ["O", 0.0045, 0.2103, 0.3911], ["O", 0.7898, 0.8191, 0.6093], ["Si", 0.7916, 0.3794, 0.3506], ["O", 0.22, 0.6679, 0.7429], ["O", 0.7101, 0.6837, 0.7494], ["O", 0.821, 0.9301, 0.782], ["Si", 0.3313, 0.9959, 0.3094], ["Si", 0.2339, 0.539, 0.7224], ["O", 0.1427, 0.6184, 0.2547], ["O", 0.6862, 0.7455, 0.5052], ["O", 0.0099, 0.9558, 0.3424], ["Si", 0.3493, 0.9757, 0.5782], ["O", 0.7271, 0.4636, 0.8994], ["O", 0.1102, 0.5143, 0.6827], ["O", 0.8033, 0.2987, 0.711], ["Si", 0.0737, 0.6108, 0.7175], ["Si", 0.4102, 0.5058, 0.3913], ["O", 0.2529, 0.8071, 0.5797], ["O", 0.4371, 0.0088, 0.6255], ["O", 0.6662, 0.5568, 0.8275], ["O", 0.0122, 0.0288, 0.6383], ["O", 0.3278, 0.4189, 0.4352], ["Si", 0.7811, 0.4722, 0.2544], ["O", 0.3617, 0.1435, 0.3276], ["O", 0.9121, 0.6892, 0.796], ["O", 0.6511, 0.2853, 0.471], ["Hf", 0.7216, 0.7132, 0.2849], ["Hf", 0.0523, 0.6958, 0.5345], ["Si", 0.3025, 0.7027, 0.555], ["O", 0.1751, 0.8987, 0.2955], ["O", 0.9705, 0.5134, 0.7558], ["O", 0.0361, 0.1663, 0.7925], ["Hf", 0.8817, 0.8255, 0.4874], ["O", 0.692, 0.3161, 0.2367], ["O", 0.6794, 0.0752, 0.8558], ["O", 0.8973, 0.3558, 0.3799], ["O", 0.443, 0.7742, 0.2789], ["O", 0.5948, 0.6522, 0.6609], ["O", 0.9135, 0.7902, 0.2752], ["O", 0.5984, 0.8187, 0.7272], ["O", 0.9092, 0.2737, 0.466], ["Si", 0.0258, 0.8422, 0.3155], ["O", 0.7722, 0.4811, 0.3877], ["O", 0.2583, 0.577, 0.5902], ["Hf", 0.029, 0.0565, 0.3985], ["O", 0.8745, 0.7313, 0.8805], ["O", 0.0322, 0.0141, 0.4639], ["O", 0.0954, 0.8552, 0.5004], ["O", 0.6547, 0.788, 0.2373], ["O", 0.139, 0.181, 0.7099], ["Si", 0.9493, 0.6642, 0.635], ["Si", 0.8545, 0.6483, 0.382], ["O", 0.8673, 0.6791, 0.4368], ["O", 0.4102, 0.3914, 0.3568], ["Si", 0.5761, 0.5926, 0.5211], ["O", 0.2606, 0.045, 0.5711], ["O", 0.709, 0.0836, 0.761], ["O", 0.2355, 0.268, 0.5124], ["O", 0.726, 0.4639, 0.7515], ["Si", 0.5684, 0.8636, 0.2435], ["O", 0.6441, 0.9989, 0.5858], ["Si", 0.6734, 0.7719, 0.3899], ["O", 0.3786, 0.9161, 0.3446], ["Hf", 0.0794, 0.4435, 0.6103], ["O", 0.3661, 0.1286, 0.4794], ["O", 0.6816, 0.5334, 0.2653], ["O", 0.349, 0.5912, 0.3656], ["O", 0.306, 0.28, 0.781], ["O", 0.4993, 0.875, 0.196], ["O", 0.6478, 0.0687, 0.6733], ["O", 0.8515, 0.468, 0.3042], ["O", 0.4621, 0.7837, 0.5447], ["O", 0.4234, 0.0344, 0.263], ["O", 0.9844, 0.356, 0.5541], ["O", 0.5611, 0.6215, 0.4091], ["Si", 0.2855, 0.4126, 0.4886], ["O", 0.6046, 0.4881, 0.4921], ["Si", 0.8912, 0.2371, 0.4119], ["Si", 0.7279, 0.5975, 0.8836], ["O", 0.8575, 0.6488, 0.5227], ["O", 0.5653, 0.8505, 0.4083], ["Si", 0.7188, 0.1497, 0.8103], ["O", 0.8093, 0.874, 0.4193], ["O", 0.4898, 0.2514, 0.4046], ["O", 0.2022, 0.6648, 0.5123], ["O", 0.4144, 0.5383, 0.5146], ["O", 0.1186, 0.7788, 0.8525], ["O", 0.7879, 0.601, 0.6385], ["O", 0.6053, 0.6264, 0.8951], ["Si", 0.0321, 0.1551, 0.6692], ["Si", 0.95, 0.9124, 0.5994], ["O", 0.5999, 0.5781, 0.5763], ["O", 0.0299, 0.9434, 0.8256], ["Si", 0.9887, 0.791, 0.8396], ["Hf", 0.6154, 0.1537, 0.2741], ["Si", 0.6795, 0.7995, 0.7694], ["O", 0.4586, 0.0067, 0.5367], ["O", 0.8906, 0.1212, 0.6952], ["Si", 0.8173, 0.3929, 0.7544], ["Si", 0.6909, 0.6597, 0.6193], ["O", 0.5874, 0.7393, 0.8152], ["Hf", 0.1954, 0.0773, 0.5097], ["Si", 0.0063, 0.3955, 0.5], ["O", 0.7796, 0.3085, 0.8026], ["Si", 0.1678, 0.2563, 0.7597], ["O", 0.1741, 0.403, 0.7511], ["Hf", 0.4429, 0.7819, 0.3461], ["H", 0.1366, 0.5348, 0.2639], ["H", 0.2383, 0.682, 0.2543], ["H", 0.9915, 0.5982, 0.228], ["H", 0.4386, 0.9089, 0.2024], ["H", 0.8091, 0.0428, 0.8693], ["H", 0.2029, 0.8581, 0.8596], ["H", 0.3452, 0.3563, 0.8042], ["H", 0.7778, 0.4583, 0.9253]]}, "definitions": "The barrier for holes is the channel's valence edge less the insulator's, and that for electrons is the insulator's conduction edge less the channel's. By our own rule, the glass's valence edge passes over one filled level for every 20 anions, which in oxides usually puts it 0.2 to 0.7 eV under the highest, and with nitrogen can put it further. Its conduction edge passes over up to as many empty levels that are spread over fewer than ten atoms.", "run_times": ["r²SCAN and HSE06 on the channel in our DFT code, 2 runs (3 to 12 atoms): 24 to 45 s each on 16 vCPUs (AMD EPYC, Intel Xeon).", "melt, quench and vibrations of the glass with PET-MAD, 6 runs (105 atoms): 878 to 936 s each on 4 vCPUs (Intel Xeon).", "r²SCAN relaxation of the glass in our DFT code, 6 runs (105 atoms): 92 to 231 s each on 16 vCPUs (AMD EPYC, Intel Xeon).", "levels of the glass in our DFT code, once with HSE06 and twice with dielectric-dependent PBE0, 6 runs (105 atoms): 227 to 608 s each on 16 vCPUs (AMD EPYC, Intel Xeon).", "melt and quench of the film with PET-MAD, 16 runs (147 atoms): 2,229 to 2,864 s each on 4 vCPUs (AMD EPYC).", "relaxation of the sheet on the film with PET-MAD and D3, 16 runs (183 atoms): 374 to 1,262 s each on 4 vCPUs (AMD EPYC).", "r²SCAN+rVV10 relaxation of the stack in our DFT code, 16 runs (183 atoms): 107 to 355 s each on 16 vCPUs (AMD EPYC, Intel Xeon)."]}